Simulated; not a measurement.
{"subject": "Diffusion of one Ru adatom on monolayer h-BN under 3% of biaxial tension", "series": ["Adatoms on monolayer h-BN under 3% of biaxial tension, in which the adatom changes", "Ru adatoms on monolayer h-BN, under strain, in which the biaxial strain changes"], "substrate": "The cell has B₂₅N₂₅ and one adatom, in 12.87 × 12.87 Å at 60°, and is 15.5 Å high. The sheet is free-standing, with no atom held, and its unstrained r²SCAN+rVV10 lattice constant is 2.499 Å. The clean slab was relaxed in each semilocal method, also from one random shake, which found nothing lower by over 0.02 eV.", "method": {"r²SCAN+rVV10": "Plane-wave PAW in the DFT code, with a cutoff of 510 eV (the middle of a smooth one), 2 × 2 k-points centred on Γ, Gaussian smearing of 0.01 eV extrapolated to zero, and a dipole correction. Spin is collinear, with a free moment. Each site and saddle is converged to 0.03 eV/Å on DFT's own forces, and each saddle's DFT curvature along its path is negative or nearly zero, unless a doubt says otherwise. Forces had an SCF tolerance of 1e-6 eV an atom, which is looser than the default. Each energy had the default, and the program's search for lower electronic states.", "rev-vdW-DF2": "Converged in the same way at its own lattice constant (+0.4%), with a cutoff of 510 eV. Its points began at r²SCAN+rVV10's, and it had no search of its own for other sites or paths.", "PBEsol": "Converged in the same way at its own lattice constant (+0.2%), with a cutoff of 510 eV. Its points began at r²SCAN+rVV10's, and it had no search of its own for other sites or paths.", "HSE06+D3(BJ)": "Single points on r²SCAN+rVV10's structures, at 510 eV, with the search for lower electronic states. D3 has its published weights, under which its coefficients can jump along a path, so the barriers are HSE06's without it. Only each route's highest saddle was repeated.", "search": "The learned potential PET-MAD-S v1.6.0 and then PET-OMat-S v1.0.0, corrected to this case's 15 r²SCAN+rVV10 points, proposed the structures. From 6 unlike places it found 1 site and traced 1 path between sites. Exchange with the surface's atoms isn't covered. Every energy here is DFT's, but which sites a saddle joins, and the stability of each point in other directions, rest on that corrected potential.", "left_out": "The energies have no zero-point or thermal part, and no spin–orbit coupling. The cell is neutral, and the surface has no defects but those named."}, "known_errors": ["Against 87 measured barriers on flat faces, mostly of metals, r²SCAN+rVV10's median error is 26% (0.08 eV), more often too high than too low, which misses our mark of 20%. Between cases that share an adatom or a substrate and differ by over 0.1 eV, it has the right order in 169 of 186 pairs, with a mean error of 47% of the mean difference. The measurements have errors too, and those of different laboratories sometimes differ severalfold. Only 9 of them aren't on metals (Ge(001), Si(001), TiO2(110), graphene), and there the median error is 31% (0.09 eV), or 26% in PBEsol.", "Against 26 measured adsorption energies of metal atoms, nearly all on metals, r²SCAN+rVV10's median error is 26% (0.53 eV; always guessing the measured median gives 15%), and it binds too strongly in 21. That misses our mark of 10%.", "A harder search from other starts, begun on another potential, was made for 10 random cases of this sort. It changed 1 of 8 barriers by over 0.03 eV (+0.03 eV), and 1 more had a value in only one of the searches. Rearranged structures are only met by chance, and it met one over 0.1 eV below the usual search's lowest in none of those cases. In one its lowest site was 0.4 eV (15%) higher.", "In 5 random cases on sheets, a wider cell changed barriers by a mean of 0.01 eV (2% of their mean size) and at most 0.02 eV, and adsorption energies by a mean of 0.03 eV (1% of their mean size) and at most 0.08 eV. In 1 case the larger cell gave no barrier."], "meanings": "An adsorption energy is from the clean slab and the free atom, and is negative where the atom binds. A barrier for hopping is the highest saddle on the lowest route that was found from the adatom's lowest site to a copy of it, less that site's energy. A structure counts as rearranged, and not as a site, if an atom of the slab has left its place, or if the adatom lies over 2 Å below where it would touch the slab from above (by covalent radii).", "energies_eV": {"barrier for hopping, in the easiest direction": {"r²SCAN+rVV10": 0.421, "rev-vdW-DF2": 0.426, "PBEsol": 0.603, "HSE06": 0.374}, "adsorption energy": {"r²SCAN+rVV10": -1.17, "rev-vdW-DF2": -1.462, "PBEsol": -1.932, "HSE06+D3(BJ)": -1.027}}, "agreement_between_methods": ["The barrier for hopping spans 0.229 eV among these 4 methods, or 50% of their mean size.", "The adsorption energy spans 0.905 eV among these 4 methods, or 65% of their mean size.", "They agree on the sign of each energy that more than one of them gives."], "rates_per_second": {"about": "At 25, 100, 250 and 400 °C, for crossing one copy of that saddle from the site that its barrier counts from, by transition-state theory with no tunnelling or recrossing. Every method takes r²SCAN+rVV10's prefactors, which treat the adatom alone, on a held slab, as a quantum harmonic oscillator. The prefactors haven't been checked against measurements, and an error of 0.1 eV in a barrier changes a rate 49-fold at 25 °C and 5.6-fold at 400 °C.", "hopping, in the easiest direction": {"prefactor": "3.1e12, 3.1e12, 3.1e12, 3.1e12 (from vibrations of 2.4, 2.4 and 5.4 THz at the site, and 1.7 and 5.6 THz across the saddle)", "r²SCAN+rVV10": "2.4e5, 6.4e6, 2.7e8, 2.2e9", "rev-vdW-DF2": "2.0e5, 5.5e6, 2.5e8, 2.0e9", "PBEsol": "2.0e2, 2.2e4, 4.8e6, 9.5e7", "HSE06": "1.5e6, 2.8e7, 7.8e8, 4.9e9", "fastest_over_slowest": "7.4e3, 1.2e3, 1.6e2, 52"}}, "routes_in_r²SCAN+rVV10": {"barrier for hopping, in the easiest direction": "Routes of this height span the whole plane. On the corrected potential one of them has 1 move, of 2.6 Å, and advances by (-2.6, 0.0) Å."}, "sites_and_saddles_in_r²SCAN+rVV10": {"lowest site": {"place": "a hexagon's centre", "nearest_neighbours_A": "3 B at 2.28, 3 N at 2.35", "height_over_the_clean_slab's_outermost_atom_A": 1.74, "most_displaced_atom_of_the_slab": "N, by 0.07 Å", "adatom's_Bader_charge_e": 0.25, "adatom's_Hirshfeld_moment_muB": 1.85, "cell's_moment_muB": 2.0, "highest_filled_and_lowest_empty_level_at_the_sampled_k_points_from_the_vacuum_eV": {"r²SCAN+rVV10": [-4.17, -2.71], "HSE06+D3(BJ)": [-4.81, -2.36]}, "atoms_around_the_adatom_A": "Ru 0.00 0.00 0.00; B -1.30 0.75 -1.71; B 1.30 0.75 -1.71; B 0.00 -1.50 -1.71; N 0.00 1.50 -1.80; N 1.30 -0.75 -1.80; N -1.30 -0.75 -1.80; N -2.59 1.50 -1.73; N 2.59 1.50 -1.73; N 0.00 -2.99 -1.73; B 2.59 -1.49 -1.75; B 0.00 2.99 -1.75; B -2.59 -1.49 -1.75"}, "saddle of the hop": {"energy_over_the_lowest_site_eV": 0.421, "place": "0.2 Å from a bond's middle", "nearest_neighbours_A": "1 B at 2.15, 1 N at 2.16", "height_over_the_clean_slab's_outermost_atom_A": 2.01, "most_displaced_atom_of_the_slab": "B, by 0.09 Å", "adatom's_Bader_charge_e": 0.18, "adatom's_Hirshfeld_moment_muB": 1.86, "cell's_moment_muB": 2.0, "highest_filled_and_lowest_empty_level_at_the_sampled_k_points_from_the_vacuum_eV": {"r²SCAN+rVV10": [-3.79, -2.63], "HSE06+D3(BJ)": [-4.43, -2.29]}, "adatom's_rough_share_of_the_motion_along_the_path": 0.93, "atoms_around_the_adatom_A": "Ru 0.00 0.00 0.00; B 0.00 0.96 -1.92; N 0.00 -0.56 -2.09; B -1.30 -1.30 -2.01; B 1.30 -1.30 -2.01; N -1.31 1.70 -2.01; N 1.31 1.70 -2.01; N -2.58 -0.54 -2.02; N 2.58 -0.54 -2.02; B -2.58 0.95 -2.02; B 2.58 0.95 -2.02; N -1.29 -2.78 -2.01; N 1.29 -2.78 -2.01; B -1.29 3.18 -2.00; B 1.29 3.18 -2.00; B 0.00 -3.52 -2.02"}}, "clean_surface": {"band_edges_on_a_Γ_centred_3x3_mesh_from_the_vacuum_eV": {"r²SCAN+rVV10": [-6.15, -1.03], "HSE06+D3(BJ)": [-6.68, -0.94]}, "the_same_at_the_k_points_of_the_adatom's_runs,_which_can_miss_the_edges": {"r²SCAN+rVV10": [-6.32, -0.93], "HSE06+D3(BJ)": [-6.86, -0.94]}}, "free_atom": {"moment_muB": {"r²SCAN+rVV10": 4.0, "rev-vdW-DF2": 4.0, "PBEsol": 4.0, "HSE06+D3(BJ)": 4.0}}, "run_times": ["r²SCAN+rVV10 scan of a sheet's lattice constant in the DFT code (2 atoms): 7 s on 8 vCPUs (AMD EPYC).", "r²SCAN+rVV10 relaxation of a clean slab (50 atoms): 43 s on 16 vCPUs (AMD EPYC).", "search for sites and paths on the learned potential PET-MAD-S v1.6.0 (51 atoms): 127 s on 8 vCPUs (Intel Xeon).", "r²SCAN+rVV10 single points that steer the search in the DFT code, 4 runs (51 atoms): 13 to 18 s each on one H100.", "search for sites and paths on the learned potential PET-OMat-S v1.0.0, corrected to the DFT points so far, 3 runs (51 atoms): 45 to 82 s each on 8 vCPUs (Intel Xeon).", "r²SCAN+rVV10 points that settle a minimum, and its search for lower states, in the DFT code (51 atoms): 30 s on one H100.", "r²SCAN+rVV10 points that settle a saddle, and its search for lower states, in the DFT code (51 atoms): 47 s on one H100.", "r²SCAN+rVV10 single point of a clean slab, with the search for lower states, in the DFT code (50 atoms): 9 s on one H100.", "r²SCAN+rVV10 states of a free atom in the DFT code (1 atoms): 43 s on 8 vCPUs (AMD EPYC).", "r²SCAN+rVV10 single point of a clean slab, for its band edges, in the DFT code (50 atoms): 9 s on 32 vCPUs (Intel Xeon).", "r²SCAN+rVV10 single points for the adatom's vibrations in the DFT code, 2 runs (51 atoms): 19 to 26 s each on one H100.", "rev-vdW-DF2 scan of a sheet's lattice constant in the DFT code (2 atoms): 8 s on 8 vCPUs (AMD EPYC).", "rev-vdW-DF2 relaxation of a clean slab, 2 runs (50 atoms): 9 to 13 s each on one H100.", "rev-vdW-DF2 single point of a clean slab, with the search for lower states, in the DFT code (50 atoms): 10 s on one H100.", "rev-vdW-DF2 states of a free atom in the DFT code (1 atoms): 30 s on 8 vCPUs (AMD EPYC).", "rev-vdW-DF2 points that settle a minimum, and its search for lower states, in the DFT code (51 atoms): 21 s on one H100.", "rev-vdW-DF2 points that settle a saddle, and its search for lower states, in the DFT code (51 atoms): 55 s on one H100.", "PBEsol scan of a sheet's lattice constant in the DFT code (2 atoms): 7 s on 8 vCPUs (AMD EPYC).", "PBEsol relaxation of a clean slab, 2 runs (50 atoms): 8 to 12 s each on one H100.", "PBEsol single point of a clean slab, with the search for lower states, in the DFT code (50 atoms): 9 s on one H100.", "PBEsol states of a free atom in the DFT code (1 atoms): 14 s on 8 vCPUs (AMD EPYC).", "PBEsol points that settle a minimum, and its search for lower states, in the DFT code (51 atoms): 26 s on one H100.", "PBEsol points that settle a saddle, and its search for lower states, in the DFT code (51 atoms): 38 s on one H100.", "HSE06+D3(BJ) single point of a clean slab, with the search for lower states, in the DFT code (50 atoms): 18 s on one H100.", "HSE06+D3(BJ) states of a free atom in the DFT code (1 atoms): 48 s on 8 vCPUs (AMD EPYC).", "HSE06+D3(BJ) single point of a clean slab, for its band edges, in the DFT code (50 atoms): 9 s on one H100.", "HSE06+D3(BJ) single points, with the search for lower states, in the DFT code (51 atoms): 40 s on one H100."]}